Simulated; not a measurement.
{"formula": "MgGaON", "space_group": "Pca2_1", "property": "lattice thermal conductivity", "of": {"temperature_K": 600}, "method": {"name": "the phonons' Boltzmann equation with three-phonon, four-phonon and isotope scattering, and wave-like tunnelling between branches, on forces from r²SCAN", "program": "The DFT code, phono3py 4.13 and FourPhonon 1.3, with our own scripts for the force constants", "known_error": "In our test of r²SCAN near 300 K on 44 crystals that are bonded in three dimensions, it lay typically 13% above single crystals' measured values and 50% above polycrystals', and one in ten was off by a factor of 2."}, "notes": ["The crystal is taken as perfectly ordered, and any mixing of its elements on one kind of site, as in a solid solution, would usually lower the conductivity, and greatly if their masses differ widely.", "The conductivity is a mean over directions, for the perfect lattice as it is at 0 K, whether or not that survives to this temperature.", "The force constants were fitted to the forces in 86 randomly displaced supercells, with Born charges found by perturbation theory with r²SCAN.", "The strongest bonds set the cubic forces' share, which says little of a loosely held atom.", "The carriers' medians are weighted by the heat that each mode carries, and that of the free path needn't be the product of the other two. These medians follow whichever modes still carry the heat, so more scattering can raise them.", "Branches are counted from the lowest at each wavevector.", "The phonons' mesh has 441 wavevectors, and a listed mode's share of the heat is that of all its equivalent wavevectors together. The modes nearest Γ also stand for the longer waves that the mesh misses, so their shares, and those of the lowest frequencies, depend on the mesh.", "Tunnelling between branches is in the conductivity, and is left out of the shares of the heat and of the medians.", "The grains' walls are taken to scatter every phonon. The values by axis within one grain have the bulk crystal's tunnelling.", "Wavevectors q are in the reciprocal axes of the conventional cell.", "The remaining notes are on the crystal's structure and ground state.", "The gap in r²SCAN is typically 20 to 30% too narrow, by our tests."], "structure": {"cell": {"a": 5.605, "b": 6.443, "c": 5.193}, "sites": [["Mg", "4a", 0.0857, 0.1283, 0], ["Ga", "4a", 0.0879, 0.6137, 0.007], ["O", "4a", 0.0744, 0.131, 0.6138], ["N", "4a", 0.0921, 0.6186, 0.6375]], "relaxed_in": "r²SCAN", "starting_structure": "a calculated one from the Open Quantum Materials Database"}, "values": {"conductivity_W_per_m_K": 23, "conductivity_by_axis_W_per_m_K": {"a": 24, "b": 18, "c": 29}, "isotopically_pure_conductivity_W_per_m_K": 24, "conductivity_in_100_nm_grains_W_per_m_K": 14, "conductivity_by_axis_within_one_100_nm_grain_W_per_m_K": {"a": 13, "b": 10, "c": 18}, "frequency_below_which_heat_is_carried_in_100_nm_grains_cm-1": {"50%": 131, "90%": 277}, "percent_of_heat_by_the_lowest_three_branches_in_100_nm_grains": 55, "lattice_thermal_diffusivity_mm2_per_s": 7.3, "isochoric_heat_capacity_MJ_per_m3_K": 3.22, "heat_carriers": {"median_free_path_nm": 68, "median_speed_km_per_s": 3.7, "median_lifetime_ps": 16, "percent_of_heat_capacity_that_carries_half_the_heat": 1.3}, "frequency_below_which_heat_is_carried_cm-1": {"50%": 95, "90%": 238}, "percent_of_heat_by_frequency_cm-1": {"0 to 100": 53, "100 to 150": 22, "150 to 200": 9, "200 to 250": 8, "250 to 300": 4, "over 300": 4}, "percent_of_heat_by_branch": {"1": 27, "2": 25, "3": 20, "4": 4, "5": 2, "6": 1, "7 to 48": 22}, "modes_that_carry_the_most_heat": [{"branch": 3, "at": "q = (1/7, 0, 0)", "equivalent_wavevectors": 2, "frequency_cm-1": 66, "speed_km_per_s": 7.5, "lifetime_ps": 47, "percent_of_heat": 2.5}, {"branch": 3, "at": "q = (0, 1/7, 0)", "equivalent_wavevectors": 2, "frequency_cm-1": 54, "speed_km_per_s": 7.2, "lifetime_ps": 57, "percent_of_heat": 2.2}, {"branch": 1, "at": "q = (1/7, 1/7, 1/9)", "equivalent_wavevectors": 8, "frequency_cm-1": 53, "speed_km_per_s": 4.0, "lifetime_ps": 49, "percent_of_heat": 2.0}, {"branch": 3, "at": "q = (0, 1/7, 1/9)", "equivalent_wavevectors": 4, "frequency_cm-1": 74, "speed_km_per_s": 6.9, "lifetime_ps": 30, "percent_of_heat": 1.9}, {"branch": 3, "at": "q = (1/7, 1/7, 1/9)", "equivalent_wavevectors": 8, "frequency_cm-1": 97, "speed_km_per_s": 6.6, "lifetime_ps": 17, "percent_of_heat": 1.8}, {"branch": 3, "at": "q = (1/7, 0, 1/9)", "equivalent_wavevectors": 4, "frequency_cm-1": 84, "speed_km_per_s": 7.3, "lifetime_ps": 23, "percent_of_heat": 1.8}, {"branch": 3, "at": "q = (0, 0, 1/9)", "equivalent_wavevectors": 2, "frequency_cm-1": 59, "speed_km_per_s": 8.1, "lifetime_ps": 34, "percent_of_heat": 1.6}, {"branch": 2, "at": "q = (1/7, 1/7, 1/9)", "equivalent_wavevectors": 8, "frequency_cm-1": 55, "speed_km_per_s": 4.0, "lifetime_ps": 39, "percent_of_heat": 1.6}], "heat_capacity_weighted_anharmonic_linewidth_percent_of_frequency": 1.1, "cubic_forces_at_classical_thermal_displacements_percent_of_harmonic": 23, "four_phonon_percent_of_heat_carrying_phonons_scattering": 7, "tunnelling_percent_of_conductivity": 2}, "ground_state": {"method": "r²SCAN", "program": "dft", "energy_above_hull_meV_per_atom": 131, "magnetic_order": "none"}, "notes_on_the_results": {"notes": ["The conductivity would be 7% higher without four-phonon scattering, and 2% lower in the relaxation-time approximation.", "Our own correction for the longest sound waves, which phono3py's mesh samples poorly, gives 12% of the conductivity.", "Tunnelling isn't calculated again for the mean values without four-phonon scattering, with one isotope of each element and in grains, but is held at 0.44 W/(m K).", "By the fitted force constants, the lowest optical mode at Γ is 139 cm⁻¹, moving the atoms mostly along b, with 61% of its kinetic energy on Ga, 20% on Mg and 11% on O; and the lowest mode of the waves that double the cell, at q = (0, 1/2, 0), is 83 cm⁻¹, moving the atoms mostly along a, with 77% of its kinetic energy on Ga and 13% on N.", "A separate calculation of its harmonic spectrum, by frozen waves, found no imaginary mode at its own wavevectors."]}, "run_times": {"this_property": ["Drawing of randomly displaced supercells: 2 s on 4 vCPUs (Intel Xeon).", "r²SCAN single point, 62 runs: from 8 s to 34 s (both of those: 80 atoms, 4 k-points) on 16 vCPUs (AMD EPYC), summing to 13 min.", "r²SCAN single point, 28 runs: from 13 s (48 atoms, 4 k-points) to 33 s (48 atoms, 6 k-points) on 4 vCPUs (AMD EPYC), summing to 9.8 min.", "r²SCAN DFPT permittivity and Born charges with their ground state (16 atoms, 96 k-points, further k-points of its own for the field's response): 32 s on 16 vCPUs (AMD EPYC).", "phono3py and FourPhonon, phonon Boltzmann transport with three-phonon scattering and randomly sampled four-phonon processes, after a fit of force constants to given forces (16 atoms, 441 three-phonon q-points): 4.6 min on 16 vCPUs (AMD EPYC).", "Together these used 5.5 vCPU-hours."]}}